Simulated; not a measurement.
{"formula": "SrIr3Cu2", "space_group": "P6/mmm", "property": "relaxed structure and formation energy", "method": {"name": "r²SCAN", "program": "our DFT code", "known_error": "On alloys and other crystals with few anions or none in our tests, it missed measured formation enthalpies by 0.05 eV per atom and volumes by 1.5% on average. Its competing phases and elements may have used any of our builds. Put on one zero, their energies agreed within 0.13 meV per atom in nine of ten, but about one magnetic run in fifty ended in another state."}, "notes": ["A learned potential took the relaxation's first steps, and DFT finished it. No distortion of lower symmetry was looked for, except any that an order of spins or orbitals brings, so the crystal may be unstable against one.", "The values with spin–orbit coupling rest on a further run, with no atom moved and the spins started along c. All the others leave it out. In our tests on six compounds, our DFT code and VASP differed by 0.01 eV per atom on average in the coupling's effect on the formation energy.", "The hull is built from a list of measured and predicted phases of these elements, in the same method. Most of those were relaxed by a learned potential and then loosely by DFT, which in a few left the potential's cell as it was.", "In our tests the cohesive energies of 22 transition metals missed by 0.4 eV per atom on average, and a compound carries its elements' errors in proportion.", "The states at the Fermi level are averaged over about 0.1 eV.", "The formation energy is relative to fcc Sr (ferromagnetic in r²SCAN, unlike the real metal; the moments lower that metal by about 8 meV per Sr atom), fcc Ir and fcc Cu.", "Our list of phases has no other structure of this formula, so none was compared.", "The magnetic orders were compared without spin–orbit coupling, which is strong on Ir, and can change which is lowest."], "caution": "Some of these results are doubtful; see the notes after them.", "structure": {"cell": {"a": 5.305, "c": 4.124}, "sites": [["Sr", "1a", 0, 0, 0], ["Ir", "3g", 0.5, 0, 0.5], ["Cu", "2c", "1/3", "2/3", 0]], "relaxed_in": "r²SCAN", "before_relaxation": {"source": "a calculated one from the Alexandria database", "space_group": "P6/mmm", "cell": {"a": 5.353, "c": 4.15}, "sites": [["Sr", "1a", 0, 0, 0], ["Ir", "3g", 0.5, 0, 0.5], ["Cu", "2c", "1/3", "2/3", 0]]}}, "values": {"formation_energy_eV_per_atom": -0.126, "energy_above_hull_meV_per_atom": 64, "cohesive_energy_eV_per_atom": 5.28, "band_gap_eV": 0.0, "states_at_fermi_level_per_eV_per_atom": 0.67, "unenhanced_sommerfeld_coefficient_mJ_per_K2_per_mol_of_atoms": 1.58, "density_g_per_cm3": 13.07, "volume_Å3_per_atom": 16.75, "magnetic_order": "antiferromagnetic", "kind_of_order_is_decided_in_this_method": true, "net_moment_μB_per_formula_unit": 0.0, "formation_energy_with_spin_orbit_eV_per_atom": -0.143, "band_gap_with_spin_orbit_eV": 0.0, "states_at_fermi_level_with_spin_orbit_per_eV_per_atom": 0.76, "dimensions_of_bonding": 3, "is_polar": false, "nearest_neighbours_Å": {"Ir–Cu": 2.57, "Sr–Cu": 3.06}, "neighbours": {"Sr": "6 Cu at 3.06 Å and 12 Ir at 3.36 Å", "Ir": "4 Cu at 2.57 Å, 4 Ir at 2.65 Å and 4 Sr at 3.36 Å [icosahedron]", "Cu": "6 Ir at 2.57 Å, 3 Cu at 3.06 Å and 3 Sr at 3.06 Å"}, "lowest_mixture_of_other_formulas": [{"formula": "SrIr2", "space_group": "P4_132", "share_of_atoms": 0.5, "formation_energy_eV_per_atom": -0.379, "structure_is_from": "our own calculations"}, {"formula": "Cu", "share_of_atoms": 0.333}, {"formula": "Ir", "share_of_atoms": 0.167}], "energy_above_that_mixture_meV_per_atom": 64}, "notes_on_the_results": {"notes": ["DFT often gives a metal weak moments that the real one lacks, so this one's may not be real.", "Spin–orbit coupling takes its largest spin moment from 0.47 to 0.28 μB."]}, "run_times": {"relaxation_and_ground_state": ["The learned potential PET-MAD, first guess at the structure, which DFT may not use (6 atoms): 22 s on 4 vCPUs (Intel Xeon).", "Our DFT code, r²SCAN single point, 10 runs: from 7 s (6 atoms, 441 k-points, light settings) to 26 s (6 atoms, 441 k-points, spin-polarised, light settings) on 4 vCPUs (AMD EPYC), summing to 2.0 min.", "Our DFT code, r²SCAN single point, 4 runs (12 atoms, spin-polarised): from 14 s (245 k-points, light settings) to 23 s (216 k-points, light settings) on 16 vCPUs (AMD EPYC), summing to 75 s.", "Our DFT code, r²SCAN relaxation, 4 runs (6 atoms, 441 k-points, spin-polarised): from 21 s (5 steps) to 38 s (6 steps) on 4 vCPUs (AMD EPYC), summing to 1.9 min.", "Our DFT code, r²SCAN relaxation, 2 runs: 9 s (6 atoms, 1,200 k-points, 4 steps) and 13 s (12 atoms, 245 k-points, spin-polarised, 5 steps) on 16 vCPUs (AMD EPYC).", "Our DFT code, r²SCAN single point with band energies (12 atoms, 600 k-points, bands at 112 k-points, spin-polarised): 28 s on 16 vCPUs (AMD EPYC).", "Our DFT code, r²SCAN single point with density of states (12 atoms, 144 k-points, 1,152-point k-mesh for the density of states, spin-polarised): 18 s on 16 vCPUs (AMD EPYC).", "Our DFT code, r²SCAN+SOC single point with density of states (12 atoms, 144 k-points, 1,152-point k-mesh for the density of states): 51 s on 16 vCPUs (AMD EPYC).", "Together these used 69 vCPU-minutes."]}}